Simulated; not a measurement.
{"formula": "C2H12O4S", "space_group": "P2_1/c", "property": "spin–orbit splittings at the band edges", "method": {"name": "r²SCAN with spin–orbit coupling", "program": "dft", "known_error": "In our tests on 11 semiconductors with no atom heavier than tellurium, r²SCAN's split-off energies were typically 5% under the measured ones (in Carrier and Wei, arXiv:cond-mat/0403409), while its gaps are usually too narrow, and its spin splittings have had only one test against measurement (Sakano et al., arXiv:1205.3005)."}, "notes": ["The bands, and so the gap, were made self-consistent with spin–orbit coupling, with no atom moved.", "The crystal has an inversion, which with time reversal keeps every level twofold, so no band's spins are split.", "Coordinates of k are in the reciprocal axes of the conventional cell.", "The remaining notes are on the crystal's structure and ground state.", "In a crystal of molecules, the gap in r²SCAN+rVV10 was typically 35 to 45% narrower than by G₀W₀ in our tests."], "structure": {"cell": {"a": 9.753, "b": 6.903, "c": 9.69, "beta": 99.69}, "sites": [["C", "4e", 0.2162, 0.1176, 0.1237], ["C", "4e", 0.2507, 0.0272, 0.5165], ["H", "4e", 0.0684, 0.6687, 0.2354], ["H", "4e", 0.1124, 0.4956, 0.3386], ["H", "4e", 0.1455, 0.4999, 0.6388], ["H", "4e", 0.203, 0.6, 0.9613], ["H", "4e", 0.2707, 0.1717, 0.2238], ["H", "4e", 0.2902, 0.0715, 0.0574], ["H", "4e", 0.3029, 0.5136, 0.1209], ["H", "4e", 0.3082, 0.6779, 0.329], ["H", "4e", 0.3226, 0.0987, 0.458], ["H", "4e", 0.4446, 0.7407, 0.2681], ["H", "4e", 0.4572, 0.0522, 0.861], ["H", "4e", 0.4768, 0.7104, 0.5337], ["O", "4e", 0.0595, 0.2306, 0.8903], ["O", "4e", 0.1389, 0.6265, 0.314], ["O", "4e", 0.4107, 0.688, 0.3511], ["O", "4e", 0.4799, 0.1915, 0.8685], ["S", "4e", 0.1129, 0.1901, 0.5365]], "relaxed_in": "r²SCAN+rVV10", "starting_structure": "a measured one, of the deuterated compound, from the Crystallography Open Database"}, "values": {"r²SCAN_gap_without_the_coupling_eV": 5.26, "r²SCAN_gap_with_the_coupling_eV": 5.26, "valence_top_at": "Γ", "conduction_bottom_at": "near k = (0.5, 0.37, 0)", "valence_spin_splitting_meV": 0, "valence_spin_splitting_coefficient_α_eV_Å": 0, "conduction_spin_splitting_meV": 0, "conduction_spin_splitting_coefficient_α_eV_Å": 0}, "ground_state": {"method": "r²SCAN+rVV10", "program": "dft", "energy_above_hull_meV_per_atom": 80, "magnetic_order": "none"}, "notes_on_the_results": {"notes": ["Without the coupling, neither edge is a threefold level that lies clear of the other bands, so no split-off energy is given.", "The remaining notes are on the crystal's structure and ground state.", "Its volume ends 9% smaller than in the measured structure from which it began. The calculation leaves out thermal and zero-point expansion."]}, "run_times": {"this_property": ["r²SCAN single point, 2 runs (76 atoms): 7 s (18 k-points) and 13 s (60 k-points) on 16 vCPUs (AMD EPYC).", "r²SCAN single point with band energies, 3 runs (76 atoms, 18 k-points): from 11 s (bands at 21 k-points) to 17 s (bands at 69 k-points) on 16 vCPUs (AMD EPYC), summing to 40 s.", "r²SCAN+SOC single point with band energies (76 atoms, 18 k-points, with a search for the band edges over many further k-points): 25 s on 16 vCPUs (AMD EPYC).", "Together these used 23 vCPU-minutes."]}}